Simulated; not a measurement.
{"formula": "TiW2Cr", "space_group": "F-43m", "property": "plasma frequency and Fermi velocity", "method": {"name": "r²SCAN", "program": "The DFT code and BoltzTraP2 26.3.1", "known_error": "In our tests on 28 metals, its plasma frequencies missed the measured ones by 13% in the median and were mostly too high, most of all in the magnets Fe and FeSn, at 1.7 and 2.6 times the measured."}, "notes": ["BoltzTraP2 interpolated the bands from 168 irreducible k-points. The sums over the Fermi surface are at 300 K, without spin–orbit coupling. The plasma frequency is Drude's, unscreened. All electrons are taken to have one mean free path λ, which isn't calculated. Correlations that make electrons heavier are left out.", "These are the figures of the magnetic order that is given, and can change much with that order.", "The remaining notes are on the crystal's structure and ground state.", "r²SCAN puts the magnetic metals Cr, Fe and Co too low in energy beside many of their compounds, so one that has been made can seem unstable, most of all where that element is among its competing phases.", "r²SCAN can give a metal moments that are too large, or that the real one lacks, and can choose the wrong order."], "caution": "The crystal's structure or ground state is in some doubt; see the notes after the results.", "values": {"plasma_frequency_eV": 5.17, "rms_fermi_velocity_1e5_m_per_s": 4.17, "resistivity_times_mean_free_path_1e-16_ohm_m2": 8.34}, "structure": {"cell": {"a": 6.214}, "sites": [["Ti", "4a", 0, 0, 0], ["W", "4b", 0.5, 0.5, 0.5], ["W", "4c", 0.25, 0.25, 0.25], ["Cr", "4d", 0.75, 0.75, 0.75]], "relaxed_in": "r²SCAN", "starting_structure": "a calculated one from the Open Quantum Materials Database"}, "ground_state": {"method": "r²SCAN", "program": "dft", "energy_above_hull_meV_per_atom": 119, "magnetic_order": "antiferromagnetic"}, "notes_on_the_results": {"notes": ["On their own k-mesh, these sums have 0.88 states per eV and atom at the Fermi level.", "The remaining notes are on the crystal's structure and ground state.", "In its magnetic order, a distortion strains the crystal by up to 0.5%, which is averaged out in the structure that is given."]}, "run_times": {"this_property": ["r²SCAN single point with band energies, 3 runs (8 atoms, 2,048 k-points, spin-polarised): from 19 s (bands at 75 k-points) to 71 s (bands at 168 k-points) on 16 vCPUs, summing to 2.6 min.", "BoltzTraP2, band interpolation and Boltzmann transport, 2 runs (8 atoms, 16 bands): 10 s (75 irreducible k-points) and 10 s (168 irreducible k-points) on 4 vCPUs (AMD EPYC).", "Together these used 44 vCPU-minutes."]}}